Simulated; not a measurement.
{"formula": "SeO2", "space_group": "Pmc2_1", "property": "second-order optical susceptibility", "method": {"name": "r²SCAN perturbation theory to third order, for the electrons at low frequency with the ions held, on the structure from r²SCAN+rVV10", "program": "The DFT code, with our own scripts for the figures over directions", "known_error": "In our tests on 17 crystals with gaps over 1.5 eV in r²SCAN, a main entry was typically 15% from the one measured with infrared light and at worst 3 times it, in NaNO₂, and small entries were far rougher."}, "notes": ["The response has local fields but no excitons, and keeps r²SCAN's own gap, which is about 4.3 eV on its k-mesh, though a mesh can miss the band edges.", "d is half of χ⁽²⁾, in Voigt's notation with x, y and z along a, b and c. Symmetry, and Kleinman's at low frequency, gives the entries that aren't listed, and all change sign in the inverted crystal.", "A powder's d is Kurtz and Perry's root mean square over orientations, which ignores phase matching. The largest d is a size, without its sign.", "The remaining notes are on the crystal's structure and ground state.", "The gap in r²SCAN+rVV10 is typically 20 to 30% too narrow, by our tests."], "structure": {"cell": {"a": 5.082, "b": 4.488, "c": 7.329}, "sites": [["Se", "2a", 0, 0.1265, 0], ["Se", "2b", 0.5, 0.2542, 0.3788], ["O", "2a", 0, 0.268, 0.205], ["O", "2b", 0.5, 0.3907, 0.9222], ["O", "4c", 0.2506, 0.1493, 0.5427]], "relaxed_in": "r²SCAN+rVV10", "starting_structure": "a calculated one from the Materials Project"}, "values": {"powder_d_pm_per_V": 5.79, "largest_d_with_pump_and_harmonic_polarised_alike_pm_per_V": 9.16, "light_polarised_for_that_d": "at θ = 39° from z and φ = 0° from x", "d_pm_per_V": {"d33": -7.86, "d31": -5.92, "d32": -0.9}, "refractive_indices_for_light_polarised": {"along a": 2.161, "along b": 1.968, "along c": 1.846}, "miller_ratio_pm_per_V": 0.218}, "measured": ["Measured on SeO2 (P42/mbc): refractive index 1.76 (at 589 nm, in the basal plane).", "Measured on SeO2 (P42/mbc): refractive index 1.76 (at 589 nm)."], "ground_state": {"method": "r²SCAN+rVV10", "program": "dft", "energy_above_hull_meV_per_atom": 0, "magnetic_order": "none"}, "notes_on_the_results": {"notes": ["Miller's ratio is the powder's d over the cube of the mean linear susceptibility. The run bounds its own numerical error at 0.13 pm/V in an entry of d."]}, "run_times": {"this_property": ["r²SCAN DFPT Raman tensors and χ⁽²⁾ with their ground state (12 atoms, 36 k-points, 144-point k-mesh for the field's response in a reduced basis): 3.3 min on 16 vCPUs (AMD EPYC)."]}}